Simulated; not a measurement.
{"step": "SiHBr2* → SiHBr* + Br*", "face": "hexagonal MoSi₂(10-11)", "about": "Part of a network of reactions for the thermal atomic layer deposition of MoSi2 on itself. The slab was cut from the crystal at rev-vdW-DF2's lattice (a = 4.612, c = 6.600 Å), and is 6.8 Å thick, with its lowest 45% of atoms held and Si outermost. In rev-vdW-DF2 it had the lowest surface energy, by only 0.7%, of 24 endings of 6 low-index faces that aren't polar, each in its smallest cell, at chemical potentials midway between those of the film's equilibria with its two neighbouring solids. In rev-vdW-DF2's tests of this slab with Cl, CO and an adatom, a finer k-mesh than the energies' moved an energy of adsorption by up to 0.02 eV (1.5%), a wider cell (where the site was the same) by 0.02 eV (1.3%), and more held layers by 0.03 eV (2.0%), where the percentages are of those energies' mean size. The solid MoSi2 of a cycle's reactions is the usual form, against which this one's static energy is +0.028 eV an atom in rev-vdW-DF2. The film is taken to be this form of the crystal, though it may grow in another, or be amorphous.", "method": "Plane-wave PAW DFT in our DFT code. rev-vdW-DF2 made the structures and vibrations, from starts that learned potentials proposed, and r²SCAN+rVV10, optB88-vdW and RPBE are single points on those structures. optB88-vdW is close kin to rev-vdW-DF2, so their agreement shows little, and RPBE has no dispersion, so it binds large fragments too weakly. A star marks what is adsorbed. Each fragment is alone in its cell on a clean face, where a film that grows is crowded and rough. Energies are electronic, with no zero-point energy unless they say so. The slab is Mo18Si42, with its lowest 27 atoms held, in a cell of 1.07 nm² by 22.5 Å, with a dipole correction. Its k-mesh is 2×2 shifted for structures and 3×3 for energies, which are extrapolated from a Gaussian smearing of 0.2 eV. Each energy had a search for lower electronic states. rev-vdW-DF2's also tested for a magnet, and the other methods have spin only where it found one. Wavenumbers are with the slab held still, so by the reduced mass the stretch of a bond to one of its atoms is too low, by up to about half where that atom is much the lighter. Reactants and products are each at their lowest found, and apart, from runs that aren't among those timed here. Atoms count as bonded within 1.22 times the sum of their covalent radii plus 0.1 Å, and hollows of different stacking aren't told apart.", "search": "The learned potential PET-MAD began 18 scans and 40 guesses with the bonds half made, and refined the lowest, which it also tried at 24 other places. Another learned potential climbed from 32 copies of the lowest tops. A second search began from a low pose of SiHBr2* that DFT had relaxed, and DFT also tried pulling that apart. DFT tried 5 of the lowest paths, and a lower one may exist. Moves between sites and conformers are taken to be faster than the step. One calculator jumped between all these structures, which is the likely cause of any warning on its trajectory's energy.", "known_errors": ["Against 15 barriers of small molecules on Ru, Rh, Ir and NiAl, derived from measurements (three are those of functionals that match molecular beams, one of them RPBE), the mean absolute error was 0.41 eV (46% of the mean size) in rev-vdW-DF2, 0.50 (55%) in r²SCAN+rVV10, 0.35 (39%) in optB88-vdW and 0.16 (18%) in RPBE. On average rev-vdW-DF2 put the 7 from the gas 0.56 eV (77%) too low, the 5 splittings on the surface 0.29 eV (31%) too low and the 3 recombinations 0.28 eV (22%) too high. In rev-vdW-DF2, 29 differences between them of over 0.2 eV (0.87 on average) were 58% off, and 86% had the right sign. So rev-vdW-DF2 missed our pass mark (0.2 eV and 25%, with differences under 50% off and 85% right in sign). RPBE met it. Trends between faces are barely tested. No measured case had a halogen, a precursor or a large ligand, or was on Mo or a silicide.", "A random 162 steps were searched again on PET-MAD alone, about three times as hard and from another seed. In rev-vdW-DF2 its top was over 0.1 eV lower (about 14% of a typical barrier) in 24, and that much higher in 11. Only 10 of the lower ones were converged saddles that lead to the products, and those were at most 0.5 eV lower.", "As a test of the program alone, VASP made r²SCAN+rVV10 single points on the same structures for 1099 steps of smaller fragments without spin. Its barriers differed from our DFT code's by a mean 0.004 eV (0.6% of their mean size), and by at most 0.03."], "outcome": "The top is a saddle that was converged on DFT's forces, with a negative curvature along its mode. DFT relaxations from its two sides gave the structures before and after it. Those could stop at 0.05 eV/Å, so either may be a shelf and no true minimum.", "top_above_the_reactants_eV": {"rev-vdW-DF2": 0.2, "r²SCAN+rVV10": 0.26, "optB88-vdW": 0.24, "RPBE": 0.29, "range": "0.09 eV, 36% of their mean size (0.06 eV without RPBE)"}, "reaction_energy_eV": {"rev-vdW-DF2": -0.54, "r²SCAN+rVV10": -0.57, "optB88-vdW": -0.59, "RPBE": -0.6, "range": "0.06 eV, 10% of their mean size (0.05 eV without RPBE)", "signs": "agree"}, "rates": {"about": "By transition-state theory, at kT/h over the highest in free energy of the top and the two sides, with no tunnelling, diffusion or count of equivalent paths. Where two fragments meet, a constant is per site, and is to be multiplied by both coverages. The adsorbate's atoms vibrate harmonically on a rigid slab, with imaginary modes and those under 50 cm⁻¹ raised to that, which understates the entropy of what is loosely bound.", "°C": [200, 300, 400], "forward": {"rev-vdW-DF2_zero_point_change_to_the_top_eV": -0.02, "rev-vdW-DF2_prefactor_over_the_top_at_300_°C_per_s": "2.5e+12", "log10_rate_constant_per_s": {"rev-vdW-DF2": [10.4, 10.8, 11.1], "r²SCAN+rVV10": [9.8, 10.2, 10.6], "optB88-vdW": [10.0, 10.4, 10.7], "RPBE": [9.4, 10.0, 10.4], "range": [1.0, 0.8, 0.7], "range_without_RPBE": [0.6, 0.6, 0.5]}}, "backward": {"rev-vdW-DF2_zero_point_change_to_the_top_eV": -0.02, "rev-vdW-DF2_prefactor_over_the_top_at_300_°C_per_s": "2.5e+12", "log10_rate_constant_per_s": {"rev-vdW-DF2": [4.7, 6.1, 7.0], "r²SCAN+rVV10": [3.7, 5.2, 6.3], "optB88-vdW": [3.7, 5.2, 6.3], "RPBE": [3.1, 4.8, 5.9], "range": [1.6, 1.3, 1.1], "range_without_RPBE": [1.0, 0.9, 0.7]}}}, "in_rev-vdW-DF2": {"apart": {"SiHBr2*": "Br to 1 Mo and 1 Si; Si to 1 Mo and 2 Si", "Br*": "Br to 1 Mo and 1 Si", "SiHBr*": "Si to 1 Mo and 1 Si"}, "along_the_path": {"before": {"eV_against_the_top_on_the_structures_mesh": -0.19, "parting_Si2–Br4_Å": 2.29, "bonded": "Br to 1 Mo and 1 Si; Si to 1 Mo and 2 Si"}, "top": {"eV_against_the_top_on_the_structures_mesh": 0.0, "parting_Si2–Br4_Å": 2.67, "bonded": "Br to 1 Mo and 1 Si; Si to 2 Mo and 2 Si; Br to 1 Si"}, "after": {"eV_against_the_top_on_the_structures_mesh": -0.43, "parting_Si2–Br4_Å": 3.75, "bonded": "Br to 1 Mo and 1 Si; Si to 2 Mo and 2 Si; Br to 1 Si"}}, "at_the_top": {"bonds_to_the_slab_Å": {"Br1–Si(s)": [2.56], "Br1–Mo(s)": [2.75], "Si2–Mo(s)": [2.42, 3.08], "Si2–Si(s)": [2.53, 2.65], "Br4–Si(s)": [2.52]}, "own_bonds_Å": {"Br1–Si2": 2.65, "Si2–H3": 1.49, "Si2–Br4": 2.67}, "bader_charge_e": -0.62, "bader_charges_e": {"Br1": -0.5, "Si2": 1.0, "H3": -0.59, "Br4": -0.54}, "work_function_eV": {"clean": 5.07, "with_it": 4.78}, "d_band_centre_of_the_bonded_atoms_when_clean_eV": -0.19, "largest_move_of_a_slab_atom_Å": 0.95, "wavenumbers_cm-1": "27i 65 91 101 112 122 139 163 317 535 652 2150", "structure_Å": "Br1 0.00 0.00 1.35; Si2 2.05 -1.56 0.71; H3 2.63 -1.09 1.99; Br4 0.55 -3.38 1.95; Mo(s) 0.94 0.62 -1.16; Si(s) -2.08 -0.97 0.21; Mo(s) 2.29 -2.29 -1.59; Si(s) 3.43 0.16 -0.53; Si(s) 4.44 -2.51 0.10; Si(s) 0.11 -3.60 -0.52"}}, "doubts": ["Some of these results are doubtful; see the notes after them."], "notes_on_the_results": {"doubts": ["SiHBr2* moves an atom of the slab by 0.83 Å, so it doesn't simply lie on the face as that was cut.", "SiHBr2* is 0.14 eV higher in rev-vdW-DF2 in the lowest pose found with no bond past the usual limit.", "Br* moves an atom of the slab by 0.8 Å, so it doesn't simply lie on the face as that was cut.", "The top moves an atom of the slab by 0.95 Å, so it doesn't simply lie on the face as that was cut."]}, "run_times": ["a search for a fragment's poses with the learned potential PET-MAD (64 atoms): 333 s on 16 vCPUs (AMD EPYC).", "a search for a step's saddles with the learned potential PET-MAD, 2 runs (64 atoms): 746 to 764 s each on 16 vCPUs (AMD EPYC, Intel Xeon).", "rev-vdW-DF2 search for a saddle and its ends in our DFT code, with the learned potential PET-MAD choosing the steps, 7 runs (64 atoms): 162 to 1,682 s each on 16 vCPUs (AMD EPYC, Intel Xeon).", "rev-vdW-DF2 relaxation of a slab in our DFT code (60 atoms): 35 s on 16 vCPUs (Intel Xeon).", "rev-vdW-DF2 single point on a slab in our DFT code, with a search for lower electronic states, 3 runs (60 to 64 atoms): 17 to 202 s each on 16 vCPUs (AMD EPYC).", "r²SCAN+rVV10 single point on a slab in our DFT code, with a search for lower electronic states, 2 runs (60 to 64 atoms): 61 to 214 s each on 16 vCPUs (AMD EPYC, Intel Xeon).", "optB88-vdW single point on a slab in our DFT code, with a search for lower electronic states, 2 runs (60 to 64 atoms): 22 to 101 s each on 16 vCPUs (AMD EPYC, Intel Xeon).", "RPBE single point on a slab in our DFT code, with a search for lower electronic states, 2 runs (60 to 64 atoms): 22 to 34 s each on 16 vCPUs (AMD EPYC, Intel Xeon).", "searches for saddles and their ends with a learned potential, and not DFT (64 atoms): 17 s on one shared H100.", "rev-vdW-DF2 force constants of an adsorbate by finite differences in our DFT code (64 atoms): 257 s on 16 vCPUs (Intel Xeon)."]}